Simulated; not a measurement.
{"formula": "Zr2Cu2P3", "space_group": "C2/m", "property": "electric field gradients and quadrupole couplings", "method": {"name": "r²SCAN", "program": "dft", "known_error": "In our tests on 74 crystals, 83 quadrupole couplings of various elements lay typically 10% from the measured ones, and within 25% four times in five, though small ones can be far off."}, "notes": ["The gradients are for atoms at rest. Vzz is the tensor's principal value of largest size. A coupling is the size of eQVzz/h, for the isotope's tabulated quadrupole moment Q (Stone, IAEA, INDC(NDS)-0833, 2021). A site's number counts its element's sites in the structure's order."], "caution": "Some of these results are doubtful; see the notes after them.", "values": {"sites": {"Zr1": {"Vzz_1e21_V_per_m2": 6.57, "asymmetry": 0.94, "isotope": "91Zr", "quadrupole_coupling_size_MHz": 27.9, "highest_NQR_line_MHz": 7.47}, "Zr2": {"Vzz_1e21_V_per_m2": -2.64, "asymmetry": 0.37, "isotope": "91Zr", "quadrupole_coupling_size_MHz": 11.3, "highest_NQR_line_MHz": 3.29}, "Cu1": {"Vzz_1e21_V_per_m2": -1.61, "asymmetry": 0.69, "Vzz_axis": "along b", "isotope": "63Cu", "quadrupole_coupling_size_MHz": 8.55, "highest_NQR_line_MHz": 4.6}, "Cu2": {"Vzz_1e21_V_per_m2": -0.27, "asymmetry": 0.36, "Vzz_axis": "at 31° to its shortest bond (to P)", "isotope": "63Cu", "quadrupole_coupling_size_MHz": 1.46, "highest_NQR_line_MHz": 0.744}, "P1": {"Vzz_1e21_V_per_m2": 1.05, "asymmetry": 0.36}, "P2": {"Vzz_1e21_V_per_m2": 3.31, "asymmetry": 0.65}, "P3": {"Vzz_1e21_V_per_m2": 1.35, "asymmetry": 0.75}}}, "structure": {"cell": {"a": 13.503, "b": 3.671, "c": 10.567, "beta": 121.83}, "sites": [["Zr", "4i", 0.0961, 0, 0.4529], ["Zr", "4i", 0.2383, 0, 0.8427], ["Cu", "4i", 0.0917, 0, 0.1702], ["Cu", "4i", 0.4533, 0, 0.1818], ["P", "4i", 0.1149, 0, 0.9724], ["P", "4i", 0.3313, 0, 0.6735], ["P", "4i", 0.4029, 0, 0.3569]], "relaxed_in": "r²SCAN", "starting_structure": "a calculated one from the Alexandria database"}, "ground_state": {"method": "r²SCAN", "program": "dft", "energy_above_hull_meV_per_atom": 79, "magnetic_order": "none"}, "notes_on_the_results": {"notes": ["By Löwdin's projections, Cu1's d orbitals hold 9.68 electrons, and dxy + dx²−y² − (dxz + dyz)/2 − dz² is −0.03, with z along the axis of Vzz; Cu2's d orbitals hold 9.69 electrons, and dxy + dx²−y² − (dxz + dyz)/2 − dz² is +0.02, with z along the axis of Vzz. These counts move charge from anions to cations, so they compare only between sites with like neighbours, and to about 0.03 electron. A positive imbalance makes Vzz more positive, but uneven p orbitals, which aren't counted, often outweigh it.", "At Zr1, Zr2, P1, P2 and P3, a coarser mesh of k-points may change the gradient by up to a quarter, or by 0.04 × 10²¹ V/m² where it is small.", "Where the asymmetry is near 1, Vzz's sign and axis say little."]}, "run_times": {"this_property": ["r²SCAN single point with electric field gradients, 2 runs (14 atoms): 18 s (450 k-points) and 24 s (864 k-points) on 16 vCPUs (AMD EPYC).", "r²SCAN single point (14 atoms, 450 k-points): 26 s on 16 vCPUs (Intel Xeon).", "Together these used 18 vCPU-minutes."]}}